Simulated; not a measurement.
{"formula": "Cs2ZnF4", "space_group": "I4/mmm", "property": "band gap", "method": {"name": "HSE06, without phonons or spin–orbit coupling, but for the values that name the coupling", "program": "dft"}, "notes": ["Coordinates of k are in the reciprocal axes of the conventional cell."], "caution": "The crystal's structure or ground state is in some doubt; see the notes after the results.", "structure": {"cell": {"a": 4.265, "c": 14.504}, "sites": [["Cs", "4e", 0, 0, 0.3526], ["Zn", "2a", 0, 0, 0], ["F", "4c", 0, 0.5, 0], ["F", "4e", 0, 0, 0.1359]], "relaxed_in": "r²SCAN", "starting_structure": "a calculated one, made by putting other elements into a structure from the Materials Project or the Crystallography Open Database and relaxing it with the learned potential PET-OMat"}, "values": {"band_gap_eV": 6.94, "gap_type": "indirect", "valence_top_at": "zone-boundary point k = (0.5, 0.5, 0)", "conduction_bottom_at": "Γ", "least_direct_gap_eV": 7.86, "least_direct_gap_at": "Γ", "band_gap_with_spin_orbit_eV": 6.94}, "ground_state": {"method": "r²SCAN", "program": "dft", "energy_above_hull_meV_per_atom": 0, "band_gap_eV": 5.41, "magnetic_order": "none"}, "notes_on_the_results": {"notes": ["Spin–orbit coupling doesn't change the gap in r²SCAN on this structure, and so is taken not to change HSE06's.", "The remaining notes are on the crystal's structure and ground state.", "Learned potentials relaxed some other structures of this formula and put them higher, and DFT didn't calculate them, so one may still be lower."], "on_the_method": {"known_error": "In our tests on 19 halides to which it gave over 6 eV, HSE06 was 2 eV narrower than the measured gap on average."}}, "run_times": {"this_property": ["HSE06 single point with band energies (7 atoms, 75 k-points, bands at 4 k-points): 9 s on 16 vCPUs (AMD EPYC).", "r²SCAN+SOC single point with band energies (7 atoms, 64 k-points, with a search for the band edges over many further k-points): 7 s on 16 vCPUs (AMD EPYC).", "Together these used 4.3 vCPU-minutes.", "Of these, the runs added for a study of the band edges with spin–orbit coupling (methods run: r²SCAN+SOC) used 1.9 vCPU-minutes.", "A calculation may also rest on runs that weren't added for it."]}}